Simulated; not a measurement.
{"formula": "AuInSnS3", "space_group": "Cmcm", "property": "phonon spectrum", "method": {"name": "harmonic phonons by finite displacements in r²SCAN", "program": "Our DFT code for the forces and phonopy 4.13 for the interpolation, with our own scripts for the force constants and sums", "known_error": "In our tests of r²SCAN, 11 of 136 crystals with a measured structure had an imaginary mode, and in 7 crystals whose lowest mode was at 20i to 73i cm⁻¹, VASP's lay within 9 cm⁻¹ of it."}, "notes": ["The force constants are from frozen waves at 6 distinct wavevectors, on a superlattice that is at least 7 Å across.", "The LO–TO splitting is from Born charges and ε∞ found by perturbation theory in our DFT code with r²SCAN.", "The optical frequencies at Γ are without the shift of the longitudinal modes.", "The zone's boundary is listed only where a wave doubles the cell.", "A negative frequency is an imaginary one.", "Wavevectors q are in the reciprocal axes of the conventional cell. After ≡ comes the shortest equivalent one.", "The values leave out spin–orbit coupling."], "caution": "Some of these results are doubtful; see the notes after them.", "structure": {"cell": {"a": 3.842, "b": 14.207, "c": 10.196}, "sites": [["Au", "4c", 0, 0.3435, 0.25], ["In", "4a", 0, 0, 0], ["Sn", "4c", 0, 0.6844, 0.25], ["S", "4c", 0, 0.0548, 0.25], ["S", "8f", 0, 0.3747, 0.0248]], "relaxed_in": "r²SCAN", "starting_structure": "a calculated one from the Open Quantum Materials Database"}, "values": {"has_imaginary_modes": true, "most_imaginary_frequency_cm-1": -8, "most_imaginary_at": "q = (1, 0, 0) ≡ (0, 1, 0)", "highest_frequency_cm-1": 350, "optical_frequencies_at_gamma_cm-1": [14, 46, 48, 48, 53, 59, 65, 70, 73, 74, 78, 99, 103, 106, 149, 150, 162, 185, 194, 202, 216, 217, 224, 225, 229, 253, 258, 262, 270, 335, 337, 341, 345], "highest_longitudinal_frequency_at_gamma_cm-1": 350, "frequencies_at_zone_boundary_cm-1": {"q = (1, 0, 0) ≡ (0, 1, 0)": [-8, 28, 36, 37, 41, 46, 49, 57, 59, 63, 63, 68, 73, 77, 94, 96, 106, 142, 149, 164, 190, 192, 206, 216, 223, 225, 231, 249, 253, 260, 278, 279, 333, 337, 342, 343], "q = (1, 0, 1/2) ≡ (0, 1, 1/2)": [25, 25, 43, 43, 45, 45, 50, 50, 65, 65, 68, 68, 76, 76, 106, 106, 123, 123, 154, 154, 190, 190, 212, 212, 228, 228, 237, 237, 248, 248, 284, 284, 340, 340, 342, 342], "q = (1/2, 1/2, 0)": [26, 39, 42, 48, 59, 59, 62, 68, 74, 74, 75, 82, 87, 90, 104, 131, 135, 146, 174, 195, 211, 212, 219, 220, 230, 236, 238, 257, 258, 260, 275, 282, 324, 329, 332, 335], "q = (0, 0, 1/2)": [28, 28, 30, 30, 46, 46, 55, 55, 68, 68, 69, 69, 78, 78, 109, 109, 126, 126, 157, 157, 187, 187, 212, 212, 222, 222, 230, 230, 263, 263, 278, 278, 339, 339, 348, 348], "q = (1/2, 1/2, 1/2)": [34, 34, 44, 44, 61, 61, 73, 73, 74, 74, 80, 80, 88, 88, 124, 124, 136, 136, 187, 187, 211, 211, 224, 224, 236, 236, 248, 248, 251, 251, 282, 282, 327, 327, 335, 335]}, "dispersion_cm-1": {"(ζ, 0, 0)": {"ζ = 0": [0, 0, 0, 14, 46, 48, 48, 53, 60, 65, 71, 73, 74, 79, 99, 103, 106, 149, 150, 162, 194, 202, 208, 217, 224, 225, 229, 253, 258, 262, 262, 270, 335, 337, 341, 345], "ζ = 1/2*": [26, 39, 43, 48, 59, 60, 62, 68, 74, 74, 75, 82, 86, 90, 104, 132, 135, 146, 174, 197, 211, 215, 216, 222, 224, 236, 238, 256, 258, 262, 275, 283, 324, 329, 332, 335], "ζ = 5/6*": [-22, 26, 34, 38, 46, 48, 55, 57, 63, 74, 75, 80, 90, 90, 92, 100, 103, 147, 173, 189, 202, 203, 203, 217, 224, 231, 235, 244, 255, 256, 265, 271, 331, 335, 339, 339], "ζ = 1": [-8, 28, 36, 37, 41, 46, 49, 57, 59, 63, 63, 68, 73, 77, 94, 96, 106, 142, 149, 164, 190, 192, 206, 216, 223, 225, 231, 249, 253, 260, 278, 279, 333, 337, 342, 343]}, "(0, ζ, 0)": {"ζ = 0": [0, 0, 0, 14, 46, 48, 48, 53, 59, 65, 70, 74, 74, 79, 99, 103, 107, 150, 150, 162, 185, 194, 202, 217, 217, 224, 225, 253, 256, 262, 270, 282, 335, 337, 341, 345], "ζ = 1/2*": [10, 18, 22, 33, 43, 47, 48, 51, 59, 64, 69, 71, 75, 76, 94, 104, 105, 146, 149, 163, 188, 193, 204, 217, 219, 226, 227, 253, 253, 261, 273, 281, 334, 337, 342, 344], "ζ = 1": [-8, 28, 36, 37, 41, 46, 49, 57, 59, 63, 63, 68, 73, 77, 94, 96, 106, 142, 149, 164, 190, 192, 206, 216, 223, 225, 231, 249, 253, 260, 278, 279, 333, 337, 342, 343]}, "(0, 0, ζ)": {"ζ = 0": [0, 0, 0, 40, 46, 48, 48, 53, 59, 65, 70, 73, 74, 79, 99, 106, 122, 149, 150, 162, 185, 194, 202, 217, 222, 224, 225, 229, 258, 262, 270, 290, 337, 341, 345, 350], "ζ = 1/4*": [13, 16, 36, 40, 41, 48, 49, 51, 58, 66, 70, 75, 77, 79, 105, 107, 119, 142, 152, 161, 185, 190, 206, 215, 221, 225, 227, 230, 259, 267, 268, 286, 338, 340, 346, 350], "ζ = 1/2": [28, 28, 30, 30, 46, 46, 55, 55, 68, 68, 69, 69, 78, 78, 109, 109, 126, 126, 157, 157, 187, 187, 212, 212, 222, 222, 230, 230, 263, 263, 278, 278, 339, 339, 348, 348]}}, "density_of_states": {"bin_width_cm-1": 20, "percent_of_modes": [2, 6, 11, 12, 8, 6, 4, 2, 1, 5, 9, 9, 8, 5, 1, 0, 9, 2], "percent_imaginary": 0.5}, "mean_frequency_cm-1": null, "zero_point_energy_meV_per_atom": null, "vibrational_entropy_J_per_K_mol_atoms": null, "isochoric_heat_capacity_J_per_K_mol_atoms": null}, "ground_state": {"method": "r²SCAN", "program": "our DFT code", "energy_above_hull_meV_per_atom": 23, "magnetic_order": "none"}, "notes_on_the_results": {"notes": ["There are imaginary modes at 1 of the 6 wavevectors that were calculated. The lowest calculated mode is 8i cm⁻¹ at the zone-boundary point q = (1, 0, 0) ≡ (0, 1, 0). It has 41% of its kinetic energy on Sn, 36% on In, 13% on Au and 10% on S. So the crystal would probably distort at 0 K, unless zero-point motion prevents it. Heat can make such a structure stable, which harmonic phonons can't show. The interpolation between the waves goes down to 22i cm⁻¹, which may be its own error.", "The sums over the modes don't count as values, since they need every mode to be real. With every imaginary mode, which is 0.5% of all, taken as a real one of the same size, the sums over the zone give a mean frequency of 162 cm⁻¹, a zero-point energy of 30.2 meV per atom, and at 298 K an entropy of 38.4 and a heat capacity of 23.3 J/(K·mol of atoms). The lowest gap in the spectrum runs from 290 to 323 cm⁻¹.", "The dispersion's lines are in the reciprocal axes of the conventional cell, and run from Γ up to the wave that doubles the primitive cell. A point with * is interpolated, which is least sure for the lowest branches, and can make a real mode imaginary. At ζ = 0 the longitudinal modes have their shift for that direction. On a superlattice under 10 Å across, a low mode with * can be off by half or more, as one was in our test of HfVGe. A mode with * that lies below the lowest calculated one may be the interpolation's own error. Here the interpolation may well make the lowest modes too soft.", "The remaining notes are on the crystal's structure and ground state.", "At its size, the gap in r²SCAN is typically 20 to 40% too narrow, by our tests, and can be under half the real one."]}, "run_times": {"this_property": ["Our DFT code, r²SCAN single point (12 atoms, 192 k-points): 26 s on 4 vCPUs (AMD EPYC).", "Our DFT code, r²SCAN single point, 54 runs: from 16 s (12 atoms, 192 k-points) to 53 s (24 atoms, 96 k-points) on 16 vCPUs (AMD EPYC), summing to 31 min.", "Our DFT code, r²SCAN DFPT permittivity and Born charges with their ground state (12 atoms, 96 k-points, 324-point k-mesh for the density and further k-points of its own for the field's response): 2.5 min on 16 vCPUs (AMD EPYC).", "phonopy, phonon spectrum and thermal properties from given force constants (12 atoms): 3 s on 4 vCPUs (AMD EPYC).", "phonopy, phonon density of states from given force constants (12 atoms): 2 s on 4 vCPUs (AMD EPYC).", "phonopy, phonon dispersion from given force constants (12 atoms): 2 s on 4 vCPUs (AMD EPYC).", "Together these used 9.0 vCPU-hours."]}}